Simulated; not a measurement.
{"formula": "Mg2VO3(PO4)", "space_group": "Cm", "property": "dielectric response", "method": {"name": "r²SCAN perturbation theory, at 0 K", "program": "dft", "known_error": "In our tests against measurements, in r²SCAN, electronic permittivities under 5, in transition metals' compounds, were typically 10% off (4 crystals), and static ones under 20 were 4% off (85, mostly measured at room temperature)."}, "notes": ["The indices and the reflectance, at normal incidence, hold well below the gap and above the vibrations, and the polarisability is by Clausius and Mossotti's relation. A single permittivity is a mean over directions, and the single index and the reflectance follow from the mean electronic permittivity. The principal indices are listed lowest first, and the birefringence is their spread.", "Tensors have x along a and y in the plane of a and b, and a Born tensor is that of the atom at its site's listed position, with a row for each direction of the field. An element's sites are numbered in the structure's order.", "The listed frequencies are harmonic, at Γ and transverse, with each degenerate set given once. Stability away from Γ wasn't calculated.", "The static permittivity is for a cell that keeps its shape, so it leaves out any part from a piezoelectric strain.", "The remaining notes are on the crystal's structure and ground state.", "In our tests on thirteen oxides of pentavalent V, the gap in r²SCAN was from 13% narrower than the measured one to 30% wider, and more often wider."], "values": {"static_permittivity": 9.89, "electronic_permittivity": 3.29, "ionic_permittivity": 6.6, "refractive_index": 1.81, "principal_refractive_indices": [1.77, 1.793, 1.874], "birefringence": 0.105, "reflectance_below_the_gap": 0.083, "electronic_polarisability_Å3_per_formula_unit": 12.9, "static_permittivity_tensor": [[12.9, 0, -2.42], [0, 7.7, 0], [-2.42, 0, 9.07]], "electronic_permittivity_tensor": [[3.5, 0, -0.06], [0, 3.13, 0], [-0.06, 0, 3.23]], "born_charges_e": [{"site": "Mg", "mean": 2.39, "tensor": [[2.19, -0.11, -0.02], [-0.43, 2.37, -0.02], [0.03, -0.32, 2.61]]}, {"site": "V", "mean": 4.14, "tensor": [[5.03, 0, -0.21], [0, 3.61, 0], [-0.21, 0, 3.78]]}, {"site": "P", "mean": 4.11, "tensor": [[5.32, 0, -0.31], [0, 3.64, 0], [-0.12, 0, 3.38]]}, {"site": "O1", "mean": -1.73, "tensor": [[-1.47, 0, -0.71], [0, -0.83, 0], [-0.59, 0, -2.9]]}, {"site": "O2", "mean": -2.24, "tensor": [[-4.84, 0, 1.09], [0, -0.83, 0], [0.92, 0, -1.05]]}, {"site": "O3", "mean": -1.92, "tensor": [[-2.54, 0, -0.71], [0, -1.29, 0], [-0.38, 0, -1.94]]}, {"site": "O4", "mean": -1.81, "tensor": [[-1.69, 0.14, 0.22], [0.08, -2.12, -0.63], [0, -0.66, -1.63]]}, {"site": "O5", "mean": -1.75, "tensor": [[-1.26, 0.2, 0.23], [0.07, -2.39, -1.12], [0.16, -1.12, -1.61]]}], "infrared_active_frequencies_cm-1": [113, 167, 177, 216, 222, 227, 243, 256, 270, 306, 331, 342, 354, 355, 389, 396, 448, 460, 465, 489, 543, 557, 649, 829, 865, 865, 965, 1027, 1067, 1079], "permittivity_that_each_adds": [0.33, 0.0, 0.16, 0.07, 0.67, 0.19, 0.67, 0.0, 1.34, 0.37, 0.17, 0.73, 0.08, 0.2, 0.06, 0.01, 0.13, 0.21, 0.11, 0.01, 0.02, 0.04, 0.04, 0.19, 0.25, 0.23, 0.08, 0.08, 0.11, 0.07], "other_optical_frequencies_cm-1": [], "highest_polar_longitudinal_frequency_cm-1": 1160}, "structure": {"cell": {"a": 6.391, "b": 8.445, "c": 4.736, "beta": 103.15}, "sites": [["Mg", "4b", 0, 0.1893, 0], ["V", "2a", 0.2606, 0, 0.5975], ["P", "2a", 0.7276, 0, 0.4051], ["O", "2a", 0.1166, 0, 0.2489], ["O", "2a", 0.5243, 0, 0.5332], ["O", "2a", 0.9124, 0, 0.6813], ["O", "4b", 0.227, 0.3504, 0.2229], ["O", "4b", 0.2613, 0.169, 0.7904]], "relaxed_in": "r²SCAN", "starting_structure": "a calculated one from the Open Quantum Materials Database"}, "ground_state": {"method": "r²SCAN", "program": "dft", "energy_above_hull_meV_per_atom": 8, "magnetic_order": "none"}, "notes_on_the_results": {"notes": ["Of the 6.60 that the ions add to the mean permittivity, 1.34 comes from the vibration at 270 cm⁻¹ (kinetic energy 47% O, 29% Mg and 17% V), 0.73 from that at 342 cm⁻¹ (60% O, 20% Mg and 19% V) and 0.67 from that at 243 cm⁻¹ (45% O, 35% Mg and 12% V). The lowest vibration that adds 0.1 or more is at 113 cm⁻¹ (85% O and 14% Mg), and adds 0.33. The polar vibrations' mean frequency, weighted by what each adds and taken over inverse squares, is 261 cm⁻¹.", "The lowest optical vibration's kinetic energy is 85% O and 14% Mg, and the highest one's 58% O and 41% P."]}, "run_times": {"this_property": ["r²SCAN DFPT Γ-point phonons, permittivity and Born charges with their ground state (11 atoms, 80 k-points, further k-points of its own for the field's response): 26 s on 16 vCPUs (AMD EPYC)."]}}